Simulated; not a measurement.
{"formula": "Mg0.25Mn0.75Se", "space_group": "F-43m", "property": "random alloy", "of": {"alloy": "Mg1-xMnxSe", "x": 0.75}, "method": {"name": "r²SCAN+rVV10 on a special quasirandom cell of 64 atoms, at 0 K and without the entropy of mixing; the gap is HSE06's without spin–orbit coupling, from that cell's highest filled level to its lowest empty one", "program": "The DFT code, and icet 4.0 for the arrangement", "known_error": "In our tests on eight chalcogenides of divalent manganese, HSE06 missed the measured gap by 0.3 eV on average, and was about 1 eV too narrow in the one oxide."}, "notes": ["The gap is that of one small arrangement, whose outermost levels may lie on a few atoms, so it can differ in a larger cell.", "The cell's spins were started in the antiferromagnetic order that was found for MnSe. No other start was tried, so a lower state may exist, and a real alloy's spins may be disordered. The mixing energy is taken from each end member's own lowest state, which for MgSe has no moments.", "Without a U, r²SCAN's gap in a compound with moments on an open d shell can be several times too narrow, or missing.", "r²SCAN+rVV10 can choose the wrong magnetic order for an end member, or give one to a crystal that really has none.", "The distances are means over each shared site's 4 nearest atoms."], "structure": {"cell": {"a": 5.845}, "sites": [[{"Mg": 0.25, "Mn": 0.75}, "4a", 0, 0, 0], ["Se", "4c", 0.25, 0.25, 0.25]], "relaxed_in": "r²SCAN+rVV10", "starting_structure": "one between the relaxed MgSe and MnSe, both begun in the structure of MgSe, which is a calculated one from the Open Quantum Materials Database"}, "values": {"band_gap_eV": 3.33, "mixing_energy_meV_per_atom": 6.3, "interaction_parameter_eV_per_shared_site": 0.067, "formation_energy_eV_per_atom": -1.036, "net_spin_moment_μB_per_atom": 0.0, "mean_sizes_of_spin_moments_in_atomic_spheres_μB": {"Mn": 4.24}, "density_g_per_cm3": 4.2, "volume_Å3_per_atom": 24.96, "volume_above_vegards_law_percent": 0.3, "mean_nearest_neighbour_distances_Å": {"Mg–Se": 2.56, "Mn–Se": 2.52}}, "ground_state": {"method": "r²SCAN+rVV10", "program": "dft", "energy_above_hull_meV_per_atom": 30}, "notes_on_the_results": {"notes": ["Among measured and predicted phases the hull is of MnSe (P6_3/mmc) and MgSe (Fm-3m), and lies 24 meV per atom below the end members in this structure, from which the mixing energy is taken.", "The search for the arrangement kept half of the Mn atoms on the sites of each direction of spin, as a random alloy has them on average.", "The structure is the supercell's average, in MgSe's symmetry, and the atoms lie up to 0.05 Å from its sites. A learned potential took the relaxation's first steps, and DFT finished it.", "The formation energy is relative to antiferromagnetic δ-Mn (lower in r²SCAN+rVV10 than its usual form), hcp Mg and trigonal Se."]}, "run_times": {"this_property": ["r²SCAN+rVV10 single point, 2 runs (2 atoms): 4 s (6×6×6 k-mesh, spin-polarised) and 6 s (9×9×9 k-mesh) on 4 vCPUs (Intel Xeon).", "r²SCAN+rVV10 single point (64 atoms, 36 k-points, spin-polarised): 7.0 min on 16 vCPUs (Intel Xeon).", "r²SCAN+rVV10 relaxation (2 atoms, 6×6×6 k-mesh, 4 steps): 7 s on 4 vCPUs (Intel Xeon).", "r²SCAN+rVV10 relaxation (64 atoms, 8 k-points, spin-polarised, 4 steps): 7.1 min on 16 vCPUs (Intel Xeon).", "r²SCAN+rVV10 single point with band energies, 2 runs (2 atoms, 6×6×6 k-mesh): 3 s (bands at 2 k-points) and 4 s (bands at 45 k-points) on 4 vCPUs (AMD EPYC).", "r²SCAN+rVV10 single point with band energies, 4 runs (64 atoms, 36 k-points, spin-polarised): from 5.2 min (bands at 17 k-points) to 38 min (bands at 61 k-points) on 16 vCPUs (Intel Xeon), summing to 62 min.", "The learned potential PET-OMat, first guess at the structure, which DFT may not use (2 atoms): 12 s on 4 vCPUs (AMD EPYC).", "r²SCAN+rVV10 single point, 12 runs (spin-polarised): from 5 s (2 atoms, 6×6×6 k-mesh) to 17 s (8 atoms, 256 k-points) on 4 vCPUs (AMD EPYC), summing to 1.7 min.", "r²SCAN+rVV10 relaxation, 2 runs (spin-polarised): 9 s (2 atoms, 7×7×7 k-mesh, 4 steps) and 9 s (4 atoms, 96 k-points, 5 steps) on 4 vCPUs (AMD EPYC).", "r²SCAN+rVV10 relaxation (8 atoms, 75 k-points, spin-polarised, 4 steps): 8 s on 16 vCPUs (AMD EPYC).", "r²SCAN+rVV10 single point with band energies, 2 runs (8 atoms, 256 k-points, spin-polarised): 11 s (bands at 20 k-points) and 13 s (bands at 50 k-points) on 16 vCPUs (AMD EPYC).", "The learned potential PET-OMat, relaxations of the shaken end members, with the choice of their supercell (64 atoms): 32 s on 4 vCPUs (AMD EPYC).", "icet and the learned potential PET-OMat, search for a special quasirandom structure, and its relaxation to start DFT from, 2 runs (64 atoms): 25 to 28 s each on 4 vCPUs (AMD EPYC).", "HSE06 single point (64 atoms, 2 k-points, spin-polarised): 89 s on 32 vCPUs (Intel Xeon).", "Together these used 21 vCPU-hours.", "Its runs, timed or not, include those on its pure end members."]}}